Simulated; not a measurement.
{"material": "amorphous Hf₀.₈B₀.₂O₁.₁₆N₀.₅ on GaN", "family": "amorphous insulators on GaN and silicon carbide", "design": {"channel": "GaN", "host": "Hf", "guest": "B", "share": 0.2, "nitrogen": 0.3}, "what": "one cell of amorphous Hf₀.₈B₀.₂O₁.₁₆N₀.₅", "formula": "Hf32B8N20O46", "method": "Quenched from the melt with the learned potential PET-MAD, which also gave the vibrations, and relaxed with its cell in r²SCAN (our DFT code). The gap with vibrations is from one snapshot, so its difference from the gap at rest is noisy. A gap is at Γ. It passes over one filled level for every 20 anions, and up to as many empty ones that are spread over fewer than ten atoms. The optical permittivity is from r²SCAN in VASP.", "check_against_measurements": {"summary": "Barriers for holes were compared with 18 photoemission values from three groups, mostly of simple oxides on GaN. A change of insulator within one group's values was 0.63 eV off, against 1.03 eV for predicting no change, but among the metal oxides alone it was hardly better than predicting no change. Barriers for electrons failed the same check (1.6 eV off, no better than no change), and oxynitrides, the interface's own dipole and the other properties are unchecked.", "properties": {"barrier for holes": {"bar": "missed, with an error in a change of 0.63 eV, where 0.5 was allowed and predicting no change gives 1.03", "least_change_taken_as_resolved": "0.65 eV"}}, "failed": {"barrier for electrons": "an error in a change of 1.63 eV, against a bar of 0.50 and 1.60 for predicting no change"}}, "known_limit": "Against 12 measured cases on GaN and SiC, ten of this method's conduction edges were within about 0.8 eV, as often high as low. MgO's was about 3 eV too low, and that of an oxide of Al and Ti 1.5 eV too high. So a change in the barrier for electrons between insulators was no better than predicting none.", "caveats": ["By our own rule, a cell is partly crystallised if its cations' strongest Bragg peak is over half a perfect crystal's. Glassy ones have 0.15 to 0.4 of it, and some lie between.", "The hybrid's gaps of these glasses can miss those of real films by about 2 eV either way. Silica's is 9.9 eV against a measured 8.9 (Afanas'ev and Stesmans, 2000), and MgO's barriers on GaN are 2.3 eV for holes and 0.1 for electrons, against a measured 1.2 and 2.8 (Supardan and colleagues, 2019)."], "quench_ps": 13.8, "partly_crystallised": false, "density_g_cm3": 8.339, "optical_permittivity_zz": 4.586, "gap_ev": {"r2scan": 3.357, "hse06": 4.211, "dielectric_dependent_pbe0": 4.701, "dielectric_dependent_pbe0_with_vibrations": 4.327}, "cations": {"B": {"anions_around": 3.125, "median_bond_angstrom": 1.43}, "Hf": {"anions_around": 5.969, "median_bond_angstrom": 2.135}}, "largest_force_left_ev_angstrom": 0.032, "structure_from_learned_potential": {"lattice_angstrom": [[11.066, 0.0, 0.0], [0.0, 11.066, 0.0], [0.0, 0.0, 11.066]], "sites_fractional": [["O", 0.0029, 0.5857, 0.2703], ["O", 0.8955, 0.832, 0.9481], ["O", 0.5442, 0.4361, 0.4875], ["O", 0.3426, 0.6411, 0.449], ["N", 0.2993, 0.9021, 0.5031], ["N", 0.2429, 0.9261, 0.2063], ["Hf", 0.6503, 0.0493, 0.0583], ["Hf", 0.9606, 0.6442, 0.9668], ["Hf", 0.6346, 0.8097, 0.3422], ["O", 0.5372, 0.4595, 0.8166], ["Hf", 0.6051, 0.3294, 0.0768], ["O", 0.6393, 0.6799, 0.711], ["N", 0.6758, 0.8652, 0.1607], ["Hf", 0.2082, 0.801, 0.0521], ["Hf", 0.2856, 0.2712, 0.3962], ["O", 0.8028, 0.6152, 0.0997], ["Hf", 0.865, 0.8608, 0.1388], ["Hf", 0.171, 0.9907, 0.6058], ["N", 0.3632, 0.5854, 0.7164], ["O", 0.0169, 0.202, 0.3068], ["B", 0.0366, 0.1331, 0.5009], ["Hf", 0.4028, 0.0645, 0.2205], ["Hf", 0.4199, 0.936, 0.8864], ["O", 0.058, 0.9835, 0.7624], ["N", 0.2576, 0.1327, 0.7249], ["N", 0.8685, 0.482, 0.4541], ["Hf", 0.9194, 0.8515, 0.4502], ["O", 0.0407, 0.7175, 0.4683], ["O", 0.6448, 0.6242, 0.368], ["N", 0.0299, 0.7477, 0.1182], ["B", 0.0615, 0.3143, 0.2802], ["O", 0.7305, 0.9098, 0.4601], ["O", 0.4503, 0.1082, 0.826], ["O", 0.7952, 0.2214, 0.7263], ["Hf", 0.5295, 0.7778, 0.0948], ["N", 0.9547, 0.4623, 0.9234], ["B", 0.0758, 0.6705, 0.2125], ["N", 0.05, 0.0971, 0.051], ["O", 0.3981, 0.7505, 0.9621], ["B", 0.2708, 0.3369, 0.8927], ["N", 0.4595, 0.7026, 0.2403], ["O", 0.9829, 0.6774, 0.7789], ["O", 0.1523, 0.6678, 0.933], ["Hf", 0.8106, 0.3422, 0.8708], ["Hf", 0.1716, 0.6013, 0.763], ["Hf", 0.3595, 0.7423, 0.6042], ["B", 0.3626, 0.1811, 0.7805], ["N", 0.6646, 0.2141, 0.9435], ["O", 0.7836, 0.6309, 0.8888], ["N", 0.0056, 0.0068, 0.5132], ["Hf", 0.8165, 0.6179, 0.7125], ["O", 0.8246, 0.7489, 0.3109], ["Hf", 0.462, 0.4013, 0.645], ["Hf", 0.6694, 0.8555, 0.6319], ["O", 0.1996, 0.6806, 0.2328], ["O", 0.6612, 0.417, 0.2403], ["O", 0.1975, 0.7646, 0.6815], ["O", 0.8988, 0.2379, 0.9976], ["N", 0.372, 0.3142, 0.8096], ["O", 0.1236, 0.3811, 0.3724], ["O", 0.529, 0.8012, 0.5146], ["O", 0.1002, 0.4804, 0.631], ["Hf", 0.4714, 0.5529, 0.3567], ["B", 0.4633, 0.3832, 0.8813], ["O", 0.4581, 0.8204, 0.7461], ["O", 0.6085, 0.9653, 0.9], ["O", 0.7122, 0.4521, 0.9868], ["O", 0.5724, 0.0154, 0.6306], ["Hf", 0.6446, 0.1227, 0.7697], ["O", 0.7881, 0.442, 0.7025], ["B", 0.7232, 0.5837, 0.9971], ["Hf", 0.0402, 0.5385, 0.4529], ["N", 0.5629, 0.1771, 0.1844], ["Hf", 0.1464, 0.0868, 0.8878], ["O", 0.2364, 0.2454, 0.9686], ["O", 0.7724, 0.9737, 0.7424], ["O", 0.2032, 0.4381, 0.8864], ["O", 0.5614, 0.2593, 0.67], ["Hf", 0.8151, 0.3219, 0.5618], ["O", 0.4058, 0.391, 0.3058], ["N", 0.476, 0.9288, 0.3215], ["Hf", 0.0976, 0.0546, 0.2235], ["N", 0.8446, 0.781, 0.6217], ["Hf", 0.9173, 0.8747, 0.7748], ["O", 0.7149, 0.237, 0.4474], ["O", 0.3039, 0.3506, 0.5671], ["O", 0.2499, 0.17, 0.2442], ["O", 0.0594, 0.3625, 0.1683], ["O", 0.0593, 0.2483, 0.8085], ["Hf", 0.3185, 0.8043, 0.3251], ["Hf", 0.5737, 0.281, 0.3522], ["Hf", 0.4591, 0.9977, 0.4904], ["Hf", 0.1419, 0.2877, 0.65], ["O", 0.9662, 0.9359, 0.2776], ["B", 0.9204, 0.1214, 0.0451], ["N", 0.2425, 0.94, 0.9359], ["O", 0.9777, 0.2379, 0.5522], ["O", 0.4628, 0.963, 0.0708], ["N", 0.1676, 0.1562, 0.5072], ["O", 0.4537, 0.3881, 0.0027], ["Hf", 0.7992, 0.5614, 0.2913], ["Hf", 0.0608, 0.3359, 0.9919], ["O", 0.6012, 0.6388, 0.9971], ["Hf", 0.4997, 0.6491, 0.8283], ["N", 0.8313, 0.0405, 0.0828], ["N", 0.4364, 0.1608, 0.4068]]}, "structure_after_r2scan": {"lattice_angstrom": [[11.276, -0.198, 0.156], [-0.198, 10.811, -0.027], [0.156, -0.027, 11.137]], "sites_fractional": [["O", 0.9918, 0.5815, 0.2688], ["O", 0.9034, 0.8375, 0.9494], ["O", 0.5431, 0.4369, 0.4868], ["O", 0.3369, 0.6404, 0.4543], ["N", 0.3049, 0.9054, 0.5068], ["N", 0.2455, 0.9241, 0.211], ["Hf", 0.6499, 0.0507, 0.0636], ["Hf", 0.961, 0.6454, 0.963], ["Hf", 0.6353, 0.8132, 0.3429], ["O", 0.5391, 0.4615, 0.8172], ["Hf", 0.6015, 0.3351, 0.0792], ["O", 0.6414, 0.6768, 0.7114], ["N", 0.674, 0.8632, 0.1623], ["Hf", 0.209, 0.7924, 0.0584], ["Hf", 0.2845, 0.275, 0.4021], ["O", 0.8031, 0.6278, 0.0953], ["Hf", 0.8631, 0.8574, 0.1383], ["Hf", 0.1728, 0.9882, 0.6068], ["N", 0.3654, 0.5847, 0.7182], ["O", 0.0259, 0.2101, 0.2927], ["B", 0.0358, 0.1331, 0.5122], ["Hf", 0.4034, 0.0656, 0.2267], ["Hf", 0.4201, 0.9331, 0.8949], ["O", 0.0645, 0.9706, 0.7639], ["N", 0.2552, 0.1335, 0.7258], ["N", 0.8631, 0.4818, 0.4563], ["Hf", 0.9195, 0.8513, 0.4477], ["O", 0.0413, 0.7204, 0.463], ["O", 0.6405, 0.6254, 0.362], ["N", 0.0311, 0.7454, 0.117], ["B", 0.0751, 0.3246, 0.268], ["O", 0.7354, 0.9108, 0.4579], ["O", 0.4481, 0.0979, 0.8115], ["O", 0.7945, 0.2155, 0.7299], ["Hf", 0.5267, 0.7759, 0.0985], ["N", 0.9566, 0.4618, 0.9184], ["B", 0.0693, 0.6671, 0.2113], ["N", 0.0454, 0.1001, 0.0493], ["O", 0.3983, 0.746, 0.9663], ["B", 0.2693, 0.331, 0.877], ["N", 0.4509, 0.6997, 0.2422], ["O", 0.9831, 0.682, 0.7739], ["O", 0.1525, 0.6602, 0.9304], ["Hf", 0.8093, 0.3401, 0.8741], ["Hf", 0.1653, 0.6031, 0.7583], ["Hf", 0.3653, 0.7422, 0.6081], ["B", 0.3635, 0.1756, 0.7765], ["N", 0.6621, 0.2166, 0.9471], ["O", 0.7874, 0.6369, 0.8854], ["N", 0.0071, 0.0032, 0.5197], ["Hf", 0.8144, 0.6172, 0.7098], ["O", 0.823, 0.7504, 0.3089], ["Hf", 0.4635, 0.4019, 0.6474], ["Hf", 0.6726, 0.855, 0.628], ["O", 0.1904, 0.6763, 0.2356], ["O", 0.6695, 0.4163, 0.2392], ["O", 0.2031, 0.767, 0.6812], ["O", 0.8956, 0.2408, 0.0029], ["N", 0.3804, 0.3079, 0.8131], ["O", 0.1314, 0.3911, 0.3634], ["O", 0.531, 0.7977, 0.5159], ["O", 0.0935, 0.4826, 0.6232], ["Hf", 0.4664, 0.556, 0.3622], ["B", 0.4675, 0.3803, 0.884], ["O", 0.4635, 0.8213, 0.7498], ["O", 0.6038, 0.9685, 0.9042], ["O", 0.7138, 0.4568, 0.987], ["O", 0.5828, 0.0174, 0.6248], ["Hf", 0.6421, 0.1189, 0.7715], ["O", 0.7901, 0.4375, 0.7054], ["B", 0.7245, 0.592, 0.9945], ["Hf", 0.0361, 0.5372, 0.4487], ["N", 0.563, 0.1789, 0.1871], ["Hf", 0.1459, 0.0784, 0.8898], ["O", 0.2302, 0.2491, 0.9625], ["O", 0.7678, 0.9687, 0.7479], ["O", 0.1955, 0.4201, 0.8427], ["O", 0.569, 0.2643, 0.6716], ["Hf", 0.8108, 0.3145, 0.5646], ["O", 0.4091, 0.3925, 0.3051], ["N", 0.4771, 0.9302, 0.3263], ["Hf", 0.1001, 0.0578, 0.219], ["N", 0.8441, 0.7819, 0.6183], ["Hf", 0.913, 0.8758, 0.7747], ["O", 0.7102, 0.2332, 0.4475], ["O", 0.3046, 0.3537, 0.5739], ["O", 0.2545, 0.1707, 0.2501], ["O", 0.0781, 0.3735, 0.1564], ["O", 0.0491, 0.2313, 0.8093], ["Hf", 0.3134, 0.8025, 0.3306], ["Hf", 0.5761, 0.2845, 0.3566], ["Hf", 0.4637, 0.0036, 0.4923], ["Hf", 0.1364, 0.2939, 0.659], ["O", 0.968, 0.9388, 0.274], ["B", 0.9177, 0.1221, 0.0483], ["N", 0.2445, 0.9388, 0.946], ["O", 0.9728, 0.2382, 0.5548], ["O", 0.4644, 0.9621, 0.077], ["N", 0.1621, 0.1634, 0.5135], ["O", 0.4552, 0.3896, 0.0045], ["Hf", 0.7965, 0.5597, 0.2932], ["Hf", 0.0583, 0.3323, 0.9847], ["O", 0.6048, 0.6442, 0.9951], ["Hf", 0.4998, 0.6495, 0.8302], ["N", 0.8274, 0.0398, 0.0868], ["N", 0.4326, 0.1662, 0.4105]]}, "run_times": ["r²SCAN and HSE06 on the channel's crystal in our DFT code (4 atoms): 11 s on 16 vCPUs (Intel Xeon).", "melt, quench and vibrations of the glass with PET-MAD, 6 runs (106 atoms): 1,782 to 2,114 s each on 4 vCPUs (AMD EPYC).", "r²SCAN relaxation of the glass in our DFT code, 6 runs (106 atoms): 197 to 1,132 s each on 16 vCPUs (AMD EPYC, Intel Xeon).", "levels of the glass in our DFT code, once with HSE06 and twice with dielectric-dependent PBE0, 6 runs (106 atoms): 502 to 942 s each on 16 vCPUs (AMD EPYC, Intel Xeon).", "melt and quench of the insulator on the channel with PET-MAD, 10 runs (295 atoms): 1,401 to 2,539 s each on 16 vCPUs (AMD EPYC).", "r²SCAN relaxation of the stack in our DFT code, 10 runs (385 atoms): 489 to 1,904 s each on 16 vCPUs (AMD EPYC, Intel Xeon)."]}